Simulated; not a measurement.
{"formula": "Zr9TiIn2", "space_group": "P4/mmm", "property": "orbital make-up of the electronic states", "method": {"name": "r²SCAN, with Löwdin's projections of the states", "program": "our DFT code", "known_error": "In our tests on 61 crystals, our DFT code and VASP agreed within 0.05 eV on a centre and 1 point on a share nine times in ten, but another choice of orbitals often changes a share by 10 to 60% of itself, and typically moves a centre by 0.1 eV, or by 0.3 for an early metal's d and 0.7 for a metal's p."}, "notes": ["Our DFT code projects the states on free atoms' orbitals, made orthogonal by Löwdin's method, and our own script averages over energy, so counts and shares are approximate.", "A shell's centre is the mean energy of the middle 80% of its filled states, over all its element's atoms, and its marks are the means around their 10% and 90% points. Its count includes its share of the bonds, so a formally empty shell has one too.", "Energies are from the Fermi level, and states are counted down to −17 eV. A shell may have gaps between its marks, so its centre is a mean and needn't be a level. Weight in a distant band can pull a mark far out, and the centre too.", "Densities of states are of both spins, and are converged to about 5%, except beside narrow peaks and in dips. Those at the Fermi level are averaged over about 0.1 eV, so beside a steep edge they take in its tail.", "The rest of the states lies in shells that aren't named, such as most elements' outer s, or in no orbital, as between the atoms. Most metals' empty p shells aren't projected on, so their neighbours' counts and shares take in part of that weight.", "These states are calculated without spin–orbit coupling, which would split In 5p."], "structure": {"cell": {"a": 4.46, "c": 13.414}, "sites": [["Zr", "1a", 0, 0, 0], ["Zr", "2e", 0, 0.5, 0.5], ["Zr", "2g", 0, 0, 0.3355], ["Zr", "4i", 0, 0.5, 0.1629], ["Ti", "1c", 0.5, 0.5, 0], ["In", "2h", 0.5, 0.5, 0.3323]], "relaxed_in": "r²SCAN", "starting_structure": "a calculated one from the Alexandria database"}, "values": {"filled_shells": {"Zr 4d": {"electrons_per_atom": 3.1, "centre_eV": -1.42, "lower_mark_eV": -3.1, "upper_mark_eV": -0.3}, "Ti 3d": {"electrons_per_atom": 2.7, "centre_eV": -1.14, "lower_mark_eV": -2.3, "upper_mark_eV": -0.2}, "In 5s": {"electrons_per_atom": 1.1, "centre_eV": -6.28, "lower_mark_eV": -7.1, "upper_mark_eV": -4.3}, "In 5p": {"electrons_per_atom": 2.5, "centre_eV": -2.32, "lower_mark_eV": -3.8, "upper_mark_eV": -0.8}}, "states_at_the_fermi_level_per_eV_per_atom": 0.89, "mean_states_per_eV_per_atom_in_ranges_from_the_fermi_level": {"−1.5 to 0 eV": 1.12, "−0.3 to 0 eV": 1.06, "0 to 0.3 eV": 1.08, "0 to 1.5 eV": 1.16}, "shares_at_the_fermi_level_percent": {"Zr 4d": 73, "Ti 3d": 10, "In 5p": 6, "In 5s": 1, "the rest": 11}, "states_at_the_fermi_level_per_eV_per_atom_of_its_element": {"Zr 4d": 0.86, "Ti 3d": 1.05, "In 5s": 0.03, "In 5p": 0.3}}, "ground_state": {"method": "r²SCAN", "program": "our DFT code", "energy_above_hull_meV_per_atom": 31, "magnetic_order": "none"}, "notes_on_the_results": {"notes": ["Within 1.5 eV of the Fermi level the density of states, per eV and atom and averaged over about 0.1 eV, is highest (1.53) at +0.75 eV. Within 1.5 eV of the Fermi level it is lowest (0.87) at +1.05 eV."]}, "run_times": {"this_property": ["Our DFT code, r²SCAN single point with density of states (12 atoms, 192 k-points, 1,125-point k-mesh for the density of states): 17 s on 16 vCPUs (AMD EPYC)."]}}